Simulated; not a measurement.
{"formula": "Sc8Ru2In", "space_group": "Imm2", "property": "Bader charges", "method": {"name": "r²SCAN, with Bader's analysis of the density", "program": "our DFT code", "known_error": "In our tests on over 100 crystals, our DFT code's and VASP's mean charges of an element differed by 0.01 e in the median, and by about 0.3 e at most, in perchlorates, where our DFT code's match a calculation with all the electrons."}, "notes": ["Sites are numbered by element in the order of the structure's list, and are given only where an element's atoms differ by 0.05 e or more.", "A Bader charge is not an oxidation state: in a salt it's usually smaller, and in an alloy it also counts how the atoms share the space.", "Our own script averages the atoms' charges, and gives any maximum of the density on a bond between two like atoms of a non-metal or metalloid to those atoms.", "Electrons between the atoms, as in an electride, count as an atom's unless the density has a maximum there."], "values": {"mean_charges_e": {"Sc": 1.27, "Ru": -3.75, "In": -2.66}, "charges_of_unlike_sites_e": {"Sc1": 1.21, "Sc2": 1.31, "Sc3": 1.35, "Sc4": 1.23, "Sc5": 1.24}, "mean_basin_volumes_Å3": {"Sc": 13.8, "Ru": 41.6, "In": 41.2}}, "structure": {"cell": {"a": 4.934, "b": 14.73, "c": 6.462}, "sites": [["Sc", "2a", 0, 0, 0], ["Sc", "2b", 0, 0.5, 0.239], ["Sc", "4d", 0, 0.172, 0.651], ["Sc", "4d", 0, 0.2088, 0.1146], ["Sc", "4d", 0, 0.3867, 0.7888], ["Ru", "4d", 0, 0.3297, 0.4158], ["In", "2a", 0, 0, 0.4406]], "relaxed_in": "r²SCAN", "starting_structure": "a calculated one from the Alexandria database"}, "ground_state": {"method": "r²SCAN", "program": "our DFT code", "energy_above_hull_meV_per_atom": 49, "magnetic_order": "none"}, "run_times": {"this_property": ["Our DFT code, r²SCAN single point with Bader charges (11 atoms, 432 k-points): 24 s on 16 vCPUs (AMD EPYC)."]}}